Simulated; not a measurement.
{"formula": "Ba2Mg(BO3)2", "space_group": "R-3m", "property": "orbital make-up of the electronic states", "method": {"name": "r²SCAN, with Löwdin's projections of the states", "program": "our DFT code", "known_error": "In our tests on 61 crystals, our DFT code and VASP agreed within 0.05 eV on a centre and 1 point on a share nine times in ten, but another choice of orbitals often changes a share by 10 to 60% of itself, and typically moves a centre by 0.1 eV, or by 0.3 for an early metal's d and 0.7 for a metal's p."}, "notes": ["Our DFT code projects the states on free atoms' orbitals, made orthogonal by Löwdin's method, and our own script averages over energy, so counts and shares are approximate.", "A shell's centre is the mean energy of the middle 80% of its filled states, over all its element's atoms, and its marks are the means around their 10% and 90% points. Its count includes its share of the bonds, so a formally empty shell has one too.", "What a shell has below the lowest energy that is counted, as in the 2s bands of N, O and F, is left out, so its count can be short.", "Energies are from the valence-band top, and states are counted down to −12 eV, or −17 for Ba 5p. A shell may have gaps between its marks, so its centre is a mean and needn't be a level. Weight in a distant band can pull a mark far out, and the centre too.", "The shares of the highest filled and the lowest empty state are means over any states that are degenerate with them. Those within 0.3 eV can differ, since a flatter band nearby can outweigh that state.", "The rest of the states lies in shells that aren't named, such as most elements' outer s, or in no orbital, as between the atoms. Most metals' empty p shells aren't projected on, so their neighbours' counts and shares take in part of that weight.", "The empty d shell of Ba is projected on for the shares, and not for the counts.", "The d shell of Ba is wide enough to take in part of the neighbours' states, so its weight in the filled states can be too high.", "These states are calculated without spin–orbit coupling, which would split Ba 5p.", "The remaining notes are on the crystal's structure and ground state.", "The gap in r²SCAN is typically 20 to 30% too narrow, by our tests."], "values": {"filled_shells": {"Ba 5p": {"electrons_per_atom": 5.9, "centre_eV": -10.67, "lower_mark_eV": -11.1, "upper_mark_eV": -9.1}, "B 2p": {"electrons_per_atom": 1.1, "centre_eV": -4.17, "lower_mark_eV": -6.1, "upper_mark_eV": -3.0}, "O 2p": {"electrons_per_atom": 5.2, "centre_eV": -2.51, "lower_mark_eV": -5.5, "upper_mark_eV": -0.7}}, "shares_within_0.3_eV_of_the_valence_band_top_percent": {"O 2p": 96, "Ba 5d": 2, "the rest": 2}, "shares_within_0.3_eV_of_the_conduction_band_bottom_percent": {"Ba 5d": 68, "B 2p": 7, "O 2p": 4, "the rest": 22}, "shares_of_the_highest_filled_state_percent": {"O 2p": 99, "the rest": 1}, "shares_of_the_lowest_empty_state_percent": {"Ba 5d": 74, "B 2p": 9, "O 2p": 3, "the rest": 14}}, "structure": {"cell": {"a": 5.352, "c": 16.565}, "sites": [["Ba", "6c", 0, 0, 0.2238], ["Mg", "3a", 0, 0, 0], ["B", "6c", 0, 0, 0.4101], ["O", "18h", 0.1495, 0.8505, 0.5908]], "relaxed_in": "r²SCAN", "starting_structure": "a calculated one from the Open Quantum Materials Database"}, "ground_state": {"method": "r²SCAN", "program": "our DFT code", "energy_above_hull_meV_per_atom": 0, "magnetic_order": "none"}, "notes_on_the_results": {"notes": ["The highest energy at which Ba 5p holds most of the states is −10.03 eV, and the next band begins 3.10 eV above that.", "The remaining notes are on the crystal's structure and ground state.", "The crystal's relaxation began in space group C2/m with 11 atoms in the primitive cell, and ended within 0.03 Å of the higher symmetry of space group R-3m."]}, "run_times": {"this_property": ["Our DFT code, r²SCAN single point with density of states, 2 runs (11 atoms, 180 k-points, 1,960-point k-mesh for the density of states): 20 to 21 s each on 16 vCPUs (AMD EPYC).", "Of these, the runs added for the analysis of the shells (methods run: r²SCAN) used 5.6 vCPU-minutes.", "Of these, the runs added for the analysis of the band edges (methods run: r²SCAN) used 5.3 vCPU-minutes.", "A calculation may also rest on runs that weren't added for it."]}}